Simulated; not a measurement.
{"formula": "YAg6F12", "space_group": "R-3", "property": "plasma frequency and Fermi velocity", "method": {"name": "r²SCAN", "program": "The DFT code and BoltzTraP2 26.3.1", "known_error": "In our tests on 28 metals, its plasma frequencies missed the measured ones by 13% in the median and were mostly too high, most of all in the magnets Fe and FeSn, at 1.7 and 2.6 times the measured."}, "notes": ["BoltzTraP2 interpolated the bands from 376 irreducible k-points. The sums over the Fermi surface are at 300 K, without spin–orbit coupling. The plasma frequency is Drude's, unscreened. All electrons are taken to have one mean free path λ, which isn't calculated. Correlations that make electrons heavier are left out.", "These are the figures of the magnetic order that is given, and can change much with that order.", "The remaining notes are on the crystal's structure and ground state.", "Without a U, r²SCAN can turn an insulating oxide or halide with moments into a metal.", "r²SCAN can give a metal moments that are too large, or that the real one lacks, and can choose the wrong order."], "caution": "Some of these results are doubtful; see the notes after them.", "structure": {"cell": {"a": 10.34, "c": 9.4}, "sites": [["Ag", "18f", 0.0383, 0.2513, 0.6462], ["Y", "3a", 0, 0, 0], ["F", "18f", 0.0103, 0.227, 0.3976], ["F", "18f", 0.0333, 0.1906, 0.8755]], "relaxed_in": "r²SCAN", "starting_structure": "a calculated one from the Alexandria database"}, "values": {"plasma_frequency_eV": 0.28, "rms_fermi_velocity_1e5_m_per_s": 0.51, "resistivity_times_mean_free_path_1e-16_ohm_m2": 348, "lowest_plasma_frequency_eV": 0.24, "highest_plasma_frequency_eV": 0.29, "resistivity_times_mean_free_path_along_best_axis_1e-16_ohm_m2": 314, "resistivity_times_mean_free_path_along_worst_axis_1e-16_ohm_m2": 445, "spin_polarisation_of_current_percent": -100}, "ground_state": {"method": "r²SCAN", "program": "dft", "energy_above_hull_meV_per_atom": 48, "magnetic_order": "ferromagnetic"}, "notes_on_the_results": {"notes": ["The plasma frequency is 0.29 eV in the ab plane and 0.24 along c, with a root mean square of 0.28.", "The resistivity times λ is 314 × 10⁻¹⁶ Ω m² in the ab plane and 445 along c, with a harmonic mean of 348.", "The mean plasma frequency is 0.00 eV for the majority spin and 0.28 eV for the minority spin, which add in squares. In these sums the two spins have 0.00 and 0.17 states per eV and atom. With one relaxation time, the current's spin polarisation is 100%, in favour of the minority spin.", "In this method it has few carriers, whose number rests on a slight overlap of the bands, so these figures are only rough."]}, "run_times": {"this_property": ["r²SCAN single point with band energies, 6 runs (19 atoms, 8×8×8 k-mesh, spin-polarised): from 34 s (bands at 50 k-points) to 96 s (bands at 320 k-points) on 16 vCPUs (AMD EPYC), summing to 6.5 min.", "BoltzTraP2, band interpolation and Boltzmann transport, 3 runs (19 atoms, 7 bands): from 3 s (50 irreducible k-points) to 4 s (376 irreducible k-points) on 4 vCPUs (Intel Xeon), summing to 10 s.", "Together these used 1.8 vCPU-hours."]}}